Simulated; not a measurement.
{"formula": "Fr3MoF7", "space_group": "P4/mbm", "property": "relaxed structure and formation energy", "method": {"name": "r²SCAN+U (U = 2.7 eV on Mo)", "program": "dft", "known_error": "On oxides and halides with a U in our tests, it missed measured formation enthalpies by 0.03 eV per atom and volumes by 1% on average."}, "notes": ["A learned potential took the relaxation's first steps, and DFT finished it. No distortion of lower symmetry was looked for, except any that an order of spins or orbitals brings, so the crystal may be unstable against one.", "The values with spin–orbit coupling rest on a further run, with no atom moved and the spins started along c. All the others leave it out.", "The hull is built from a list of measured and predicted phases of these elements, in the same method. Most of those were relaxed by a learned potential and then loosely by DFT, which in a few left the potential's cell as it was.", "The energies of the metals with a U, and of O₂, F₂ and Cl₂, each have a shift that is fitted to measured formation enthalpies.", "In our tests on fluorides of Cr and Co, the method favoured the metal's higher valence by about 0.2 eV per metal atom, which bears on the energy above the hull.", "A label such as Fr1 counts that element's sites, in the structure's order.", "The formation energy is relative to bcc Fr (a calculated form, as the solid has never been made), Mo's fitted energy and F₂'s fitted energy.", "Our list of phases has no other structure of this formula, so none was compared.", "Nearly all the compounds of Fr from which the hull is built are copies of like elements' compounds, so a missing competing phase is likelier than usual.", "Francium has no stable isotope, so this crystal is radioactive.", "The gap in r²SCAN+U may be too narrow, but a U on Mo or W can also open a gap in a crystal that is really a metal.", "r²SCAN+U can choose the wrong magnetic order, or give one to a crystal that really has none."], "caution": "Some of these results are doubtful; see the notes after them.", "structure": {"cell": {"a": 8.694, "c": 6.462}, "sites": [["Fr", "2a", 0, 0, 0], ["Fr", "4h", 0.1929, 0.6929, 0.5], ["Mo", "2d", 0, 0.5, 0], ["F", "2b", 0, 0, 0.5], ["F", "4g", 0.1635, 0.6635, 0], ["F", "8k", 0.3899, 0.8899, 0.216]], "relaxed_in": "r²SCAN+U (U = 2.7 eV on Mo)", "before_relaxation": {"source": "a guess, made by putting other elements into another crystal's structure, with its cell estimated from like compounds, by learned potentials and a fit to DFT's volumes", "space_group": "P4/mbm", "cell": {"a": 8.651, "c": 6.472}, "sites": [["Fr", "2a", 0, 0, 0], ["Fr", "4h", 0.1885, 0.6885, 0.5], ["Mo", "2d", 0, 0.5, 0], ["F", "2b", 0, 0, 0.5], ["F", "4g", 0.1631, 0.6631, 0], ["F", "8k", 0.3863, 0.8863, 0.222]]}}, "values": {"formation_energy_eV_per_atom": -2.938, "energy_above_hull_meV_per_atom": 0, "band_gap_eV": 2.02, "gap_is_direct": true, "least_direct_gap_eV": 2.02, "density_g_per_cm3": 6.11, "volume_Å3_per_atom": 22.2, "magnetic_order": "ferromagnetic", "kind_of_order_is_decided_in_this_method": false, "net_moment_μB_per_formula_unit": 2.0, "formation_energy_with_spin_orbit_eV_per_atom": -2.938, "band_gap_with_spin_orbit_eV": 2.01, "dimensions_of_bonding": 3, "is_polar": false, "nearest_neighbours_Å": {"Mo–F": 1.94, "Fr–F": 3.04}, "neighbours": {"Fr1": "6 F (2 at 3.23 and 4 at 3.25 Å) [FrF₆ octahedron; 8 more F at 3.79 Å]", "Fr2": "10 F at 3.04 to 3.29 Å", "Mo": "6 F (4 at 1.94 and 2 at 2.01 Å) [MoF₆ octahedron]", "F1": "6 Fr (4 at 3.15 and 2 at 3.23 Å)", "F2": "1 Mo at 2.01 Å and 4 Fr at 3.25 Å", "F3": "1 Mo at 1.94 Å and 3 Fr (1 at 3.04 and 2 at 3.29 Å)"}, "lowest_mixture_of_other_formulas": [{"formula": "Fr2MoF6", "space_group": "Fm-3m", "share_of_atoms": 0.818, "formation_energy_eV_per_atom": -2.959, "structure_is_by_analogy": true}, {"formula": "FrF", "space_group": "Fm-3m", "share_of_atoms": 0.182, "formation_energy_eV_per_atom": -2.771, "structure_is_by_analogy": true}], "energy_above_that_mixture_meV_per_atom": -14}, "notes_on_the_results": {"notes": ["The lowest orders that were compared lie within 1 meV per magnetic atom of each other, so in this method the crystal would order only below about 10 K, if at all, unless other pairs of spins couple more strongly.", "The relaxed crystal is itself among the listed phases, one built by analogy with a form of Cs₃CrF₇.", "The magnetic order is undecided, since the lowest states are too close to rank with confidence.", "Occupations of the d shells' natural orbitals, out of 1 for each spin, with U = 2.7 eV on Mo: Mo, majority 0.98 × 2, 0.31, 0.28, 0.22 and minority 0.27 × 2, 0.18, 0.15 × 2.", "The electrons with a U may settle in several states, and this is the lowest that a search found in this cell.", "The band gap is direct, at Γ. Both edges of the gap belong to the majority spin. The valence bands are as high at M, to within 0.01 eV."]}, "run_times": {"relaxation_and_ground_state": ["The learned potential PET-MAD, first guess at the structure, which DFT may not use (22 atoms): 6 s on 4 vCPUs (AMD EPYC).", "r²SCAN+U single point, 6 runs (22 atoms): from 32 s (3×3×3 k-mesh, light settings) to 5.5 min (16 k-points, spin-polarised, light settings) on 4 vCPUs (Intel Xeon), summing to 16 min.", "r²SCAN+U single point, 5 runs (spin-polarised, light settings): from 3.6 min to 8.6 min (both of those: 44 atoms, 8 k-points) on 16 vCPUs (Intel Xeon), summing to 25 min.", "r²SCAN+U search for the lowest filling of the orbitals, 2 runs (22 atoms, 8 k-points, spin-polarised, light settings): 5.4 to 11 min each on 4 vCPUs (Intel Xeon).", "r²SCAN+U relaxation, 4 runs (22 atoms, spin-polarised): from 3.6 min (72 k-points, 2 steps) to 7.5 min (24 k-points, 16 steps) on 16 vCPUs (Intel Xeon), summing to 20 min.", "r²SCAN+U single point with band energies, 3 runs (22 atoms, spin-polarised): from 43 s (72 k-points, bands at 15 k-points) to 2.5 min (72 k-points, bands at 58 k-points) on 16 vCPUs (Intel Xeon), summing to 4.4 min.", "r²SCAN+U+SOC single point with band energies (22 atoms, 3×3×3 k-mesh, bands at 14 k-points): 5.6 min on 16 vCPUs (Intel Xeon).", "Together these used 17 vCPU-hours."]}}